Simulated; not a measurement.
{"formula": "C16H6Cu2N16", "space_group": "P2_1/c", "property": "band gap", "method": {"name": "HSE06, without phonons or spin–orbit coupling", "program": "dft", "known_error": "In our tests on 44 magnetic insulators of 3d metals, HSE06 missed the measured gap, mostly an edge of absorption, by 0.7 eV on average, and was usually too wide."}, "notes": ["Excitations within a partly filled d shell can absorb light far below this gap.", "Coordinates of k are in the reciprocal axes of the conventional cell.", "The remaining notes are on the crystal's structure and ground state.", "r²SCAN+rVV10 can choose the wrong magnetic order, or give one to a crystal that really has none."], "caution": "The crystal's structure or ground state is in some doubt; see the notes after the results.", "structure": {"cell": {"a": 7.542, "b": 10.922, "c": 12.169, "beta": 112.35}, "sites": [["Cu", "4e", 0.1877, 0.0258, 0.2417], ["C", "4e", 0.0547, 0.5549, 0.5015], ["C", "4e", 0.1259, 0.7076, 0.3983], ["C", "4e", 0.1321, 0.0417, 0.6529], ["C", "4e", 0.2533, 0.7445, 0.0048], ["C", "4e", 0.2756, 0.695, 0.6091], ["C", "4e", 0.277, 0.2495, 0.9015], ["C", "4e", 0.4243, 0.1402, 0.0748], ["C", "4e", 0.42, 0.0505, 0.63], ["N", "4e", 0.023, 0.6084, 0.3978], ["N", "4e", 0.0189, 0.0412, 0.6966], ["N", "4e", 0.177, 0.5921, 0.6068], ["N", "4e", 0.2572, 0.1823, 0.3234], ["N", "4e", 0.2383, 0.0427, 0.5911], ["N", "4e", 0.2804, 0.1684, 0.9779], ["N", "4e", 0.4148, 0.5614, 0.8488], ["N", "4e", 0.4594, 0.6056, 0.3358], ["H", "4e", 0.1031, 0.7507, 0.8135], ["H", "4e", 0.3332, 0.6624, 0.0046], ["H", "4e", 0.3716, 0.7281, 0.6953]], "relaxed_in": "r²SCAN+rVV10", "starting_structure": "a measured one from the Crystallography Open Database"}, "values": {"band_gap_eV": 3.04, "gap_type": "indirect", "valence_top_at": "zone-boundary point k = (0, 0.5, 0)", "conduction_bottom_at": "zone-boundary point k = (0.5, 0, 0)", "least_direct_gap_eV": 3.08, "least_direct_gap_at": "zone-boundary point k = (0, 0.5, 0)", "sizes_of_the_largest_moments_within_atomic_spheres_μB": {"Cu": 0.75}}, "ground_state": {"method": "r²SCAN+rVV10", "program": "dft", "energy_above_hull_meV_per_atom": 338, "band_gap_eV": 1.34, "magnetic_order": "antiferromagnetic"}, "notes_on_the_results": {"notes": ["The remaining notes are on the crystal's structure and ground state.", "The crystal's relaxation moved far from the starting structure."]}, "run_times": {"this_property": ["HSE06 single point with band energies (80 atoms, 6 k-points, bands at 7 k-points, spin-polarised): 3.6 min on 32 vCPUs (Intel Xeon)."]}}